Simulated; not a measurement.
{"formula": "Na2CuF5", "space_group": "Imm2", "property": "band gap", "method": {"name": "HSE06, without phonons or spin–orbit coupling", "program": "dft", "known_error": "In our tests on 44 magnetic insulators of 3d metals, HSE06 missed the measured gap, mostly an edge of absorption, by 0.7 eV on average, and was usually too wide."}, "notes": ["Whether the gap is direct is judged in the zone of the magnetic cell, which is twice as large as the crystal's primitive cell and folds its bands.", "Excitations within a partly filled d shell can absorb light far below this gap.", "The remaining notes are on the crystal's structure and ground state.", "r²SCAN can choose the wrong magnetic order, or give one to a crystal that really has none."], "caution": "The crystal's structure or ground state is in some doubt; see the notes after the results.", "structure": {"cell": {"a": 3.787, "b": 8.217, "c": 7.525}, "sites": [["Na", "4d", 0, 0.2691, 0], ["Cu", "2a", 0, 0, 0.2956], ["F", "2a", 0, 0, 0.0496], ["F", "2a", 0, 0, 0.5433], ["F", "2b", 0, 0.5, 0.8053], ["F", "4d", 0, 0.2283, 0.3031]], "relaxed_in": "r²SCAN", "starting_structure": "a calculated one from the Alexandria database"}, "values": {"band_gap_eV": 3.53, "gap_type": "direct", "least_direct_gap_eV": 3.53}, "ground_state": {"method": "r²SCAN", "program": "dft", "energy_above_hull_meV_per_atom": 60, "band_gap_eV": 1.28, "magnetic_order": "antiferromagnetic"}, "notes_on_the_results": {"notes": ["The remaining notes are on the crystal's structure and ground state.", "Started from a learned potential's guess instead, DFT relaxes the crystal into another form, with space group Immm and 14.41 Å³ per atom, which is 11 meV per atom lower, and which the energy above the hull doesn't count."]}, "run_times": {"this_property": ["HSE06 single point with band energies (16 atoms, 32 k-points, bands at 2 k-points, spin-polarised): 29 s on 16 vCPUs (AMD EPYC)."]}}